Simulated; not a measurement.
{"formula": "PrH2", "space_group": "Fm-3m", "property": "relaxed structure and ground state", "method": {"name": "rev-vdW-DF2", "program": "VASP 6.6.1", "in_general": "The crystal is relaxed with density functional theory in VASP, a plane-wave PAW code, using rev-vdW-DF2, a nonlocal van der Waals functional, with spin. DFT starts from a learned potential's guess (PET-MAD or PET-OMat) where that lies near the starting structure, and from the starting structure too where the guess goes far. A few collinear magnetic orders are tried wherever a moment survives, and the relaxation keeps the starting symmetry unless such an order lowers it. All this is at 0 K, for perfectly ordered crystals, without zero-point energy, spin–orbit coupling or a Hubbard U. VASP gives the energies, forces and stresses, and our own optimiser moves the atoms and the cell, with the stress corrected for the finite cutoff.", "caveats": ["Holding 4f in the core can leave false steps in formation energy against La and Lu, which keep it in the valence. We haven't measured them in rev-vdW-DF2. A frozen 4f shell overstates the lanthanides' contraction. In our r²SCAN tests against measured cells, insulators' volumes were typically 2% too large with Pr or Nd and 1 to 2% too small with Dy to Tm, against 0.5% too large with Y, La or Lu.", "Our PAW files hold the 4f electrons of Pr in the core, as those of a trivalent ion, so its 4f moments and levels are left out unless a method treats that shell by name."]}, "notes": ["Pr is calculated as trivalent, with its 4f electrons held in the core, so their moment and levels are left out.", "Holding 4f in the core can leave false steps in formation energy against La and Lu, which keep it in the valence. We haven't measured them in rev-vdW-DF2. A frozen 4f shell overstates the lanthanides' contraction. In our r²SCAN tests against measured cells, insulators' volumes were typically 2% too large with Pr or Nd and 1 to 2% too small with Dy to Tm, against 0.5% too large with Y, La or Lu."], "structure": {"cell": {"a": 5.533}, "sites": [["Pr", "4a", 0, 0, 0], ["H", "8c", 0.25, 0.25, 0.25]], "relaxed_in": "rev-vdW-DF2", "starting_structure": "a measured one, of the deuterated compound, from the Crystallography Open Database", "before_relaxation": {"space_group": "Fm-3m", "cell": {"a": 5.491}, "sites": [["Pr", "4a", 0, 0, 0], ["H", "8c", 0.25, 0.25, 0.25]]}}, "values": {"volume_Å3_per_atom": 14.11, "density_g_per_cm3": 5.6, "formation_energy_eV_per_atom": -0.654, "band_gap_eV": 0.0, "magnetic_order_without_4f_moments": "none"}, "measured": ["Measured at an unlisted temperature: a = 5.491 Å (Arons and Cable, Solid State Communications 55, 835, 1985; COD 1537670). That crystal had deuterium in place of hydrogen. The relaxed volume is 2.3% larger."], "notes_on_the_results": {"notes": ["Relaxed PrH₂: space group Fm-3m, 3 atoms in the primitive cell, 14.11 Å³ per atom, 5.60 g/cm³", "Neighbours: Pr has 8 H at 2.40 Å and 12 Pr at 3.91 Å [PrH₈ cube]. H has 4 Pr at 2.40 Å.", "Formation energy: −0.654 eV per atom, from double hcp Pr (space group P6_3/mmc) and H₂ molecules.", "Magnetism: no moments. No lower state came from starting with parallel spins. The first, coarse run had moments, which died in the relaxation. Pr's 4f moment is left out, since its 4f electrons are held in the core.", "Band gap (rev-vdW-DF2): none, so it is a metal. The density of states at the Fermi level, averaged over about 0.1 eV, is 0.28 per eV per atom."]}, "run_times": {"this_calculation": ["VASP, rev-vdW-DF2 single point, 3 runs (3 atoms, light settings): from 8 s (8×8×8 k-mesh) to 15 s (8×8×8 k-mesh, spin-polarised) on 16 vCPUs, summing to 33 s.", "The learned potential PET-OMat, finite-difference Hessian to precondition DFT's relaxation, 3 runs (3 atoms): 10 to 12 s each on 4 vCPUs (Intel Xeon), summing to 33 s.", "VASP, rev-vdW-DF2 relaxation, 3 runs (3 atoms, 3 steps): from 35 s (8×8×8 k-mesh, spin-polarised) to 45 s (14×14×14 k-mesh) on 16 vCPUs (Intel Xeon), summing to 2.0 min.", "VASP, rev-vdW-DF2 single point with band energies (3 atoms, 1,024 k-points, bands at 108 k-points): 36 s on 16 vCPUs (AMD EPYC).", "Together these used 53 vCPU-minutes."]}}